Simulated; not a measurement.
{"formula": "Mo3Sn", "space_group": "Pm-3n", "property": "lattice thermal conductivity", "of": {"temperature_K": 600}, "method": {"name": "the phonons' Boltzmann equation with three-phonon, four-phonon and isotope scattering but none by electrons, and wave-like tunnelling between branches, on forces from r²SCAN", "program": "The DFT code, phono3py 4.13 and FourPhonon 1.3, with our own scripts for the force constants", "known_error": "In our test on six metals, against the lattice's part in published calculations that have the electrons' scattering, three came within 15% and three were about 2 to 4 times too high, and four carbides and nitrides that we checked for their high values were 4 to 9 times too high."}, "notes": ["The conductivity is a mean over directions, for the perfect lattice as it is at 0 K, whether or not that survives to this temperature.", "The force constants were fitted to the forces in 62 randomly displaced supercells, without the long-range forces of Born charges, which need a gap.", "In r²SCAN the crystal has no gap, or one of under 0.1 eV. Heat that electrons carry, which is most of a good metal's, is left out, and so is their scattering of phonons. In our test, InAs, InSb and black phosphorus, whose calculated gaps are under 0.1 eV, came within 13% of their measured conductivities. Cu, TiC and θ-TaN came within 15% of the lattice's part in published calculations that have that scattering, but W was 4 times as high. Al was about 2 to 3.5 times as high as published even without it. TiN, HfN, TaC and NbC, which were checked for their high values, were 4 to 9 times as high as published lattice parts.", "The strongest bonds set the cubic forces' share, which says little of a loosely held atom.", "The carriers' medians are weighted by the heat that each mode carries, and that of the free path needn't be the product of the other two. These medians follow whichever modes still carry the heat, so more scattering can raise them.", "Branches are counted from the lowest at each wavevector.", "The phonons' mesh has 1,331 wavevectors, and a listed mode's share of the heat is that of all its equivalent wavevectors together. The modes nearest Γ also stand for the longer waves that the mesh misses, so their shares, and those of the lowest frequencies, depend on the mesh.", "Tunnelling between branches is in the conductivity, and is left out of the shares of the heat and of the medians. Tunnelling isn't calculated again for any figure in grains, with one isotope or without four-phonon scattering.", "The grains' walls are taken to scatter every phonon.", "The heat capacity and the diffusivity too are the vibrations' alone.", "The supercells' electrons are smeared by 0.2 eV, which weakens any anomaly that comes from the Fermi surface.", "Wavevectors q are in the reciprocal axes of the conventional cell.", "The values leave out spin–orbit coupling.", "The remaining notes are on the crystal's structure and ground state.", "r²SCAN puts grey tin, the reference for Sn, about 0.1 eV per atom too far below white tin, the metal (against the real difference in Mehl et al., arXiv:2010.07168). So a metal's formation energy can be about 0.1 eV too high for each Sn atom, as our fit to measured intermetallics also finds, with a wide scatter. That changes its energy above the hull only where elemental Sn is a competing phase."], "values": {"conductivity_W_per_m_K": 11, "isotopically_pure_conductivity_W_per_m_K": 12, "conductivity_in_100_nm_grains_W_per_m_K": 8.1, "lattice_thermal_diffusivity_mm2_per_s": 4.3, "isochoric_heat_capacity_MJ_per_m3_K": 2.47, "heat_carriers": {"median_free_path_nm": 20, "median_speed_km_per_s": 2.6, "median_lifetime_ps": 6.9, "percent_of_heat_capacity_that_carries_half_the_heat": 4.5}, "frequency_below_which_heat_is_carried_cm-1": {"50%": 106, "90%": 199}, "percent_of_heat_by_frequency_cm-1": {"0 to 25": 8, "25 to 50": 9, "50 to 75": 14, "75 to 100": 17, "100 to 125": 12, "125 to 150": 9, "150 to 175": 15, "175 to 200": 7, "200 to 225": 6, "over 225": 4}, "percent_of_heat_by_branch": {"1": 17, "2": 15, "3": 19, "4": 3, "5": 6, "6": 4, "7 to 24": 36}, "modes_that_carry_the_most_heat": [{"branch": 3, "at": "q = (1/11, 1/11, 0)", "equivalent_wavevectors": 12, "frequency_cm-1": 50, "speed_km_per_s": 5.8, "lifetime_ps": 21, "percent_of_heat": 3.1}, {"branch": 2, "at": "q = (1/11, 0, 0)", "equivalent_wavevectors": 6, "frequency_cm-1": 18, "speed_km_per_s": 2.9, "lifetime_ps": 120, "percent_of_heat": 2.7}, {"branch": 1, "at": "q = (1/11, 0, 0)", "equivalent_wavevectors": 6, "frequency_cm-1": 18, "speed_km_per_s": 2.9, "lifetime_ps": 120, "percent_of_heat": 2.7}, {"branch": 3, "at": "q = (2/11, 1/11, 0)", "equivalent_wavevectors": 24, "frequency_cm-1": 79, "speed_km_per_s": 5.6, "lifetime_ps": 12, "percent_of_heat": 2.6}, {"branch": 3, "at": "q = (2/11, 1/11, 1/11)", "equivalent_wavevectors": 24, "frequency_cm-1": 85, "speed_km_per_s": 5.3, "lifetime_ps": 12, "percent_of_heat": 2.4}, {"branch": 1, "at": "q = (1/11, 1/11, 0)", "equivalent_wavevectors": 12, "frequency_cm-1": 25, "speed_km_per_s": 2.9, "lifetime_ps": 64, "percent_of_heat": 2.3}, {"branch": 3, "at": "q = (1/11, 0, 0)", "equivalent_wavevectors": 6, "frequency_cm-1": 38, "speed_km_per_s": 6.2, "lifetime_ps": 20, "percent_of_heat": 2.0}, {"branch": 3, "at": "q = (1/11, 1/11, 1/11)", "equivalent_wavevectors": 8, "frequency_cm-1": 60, "speed_km_per_s": 5.6, "lifetime_ps": 22, "percent_of_heat": 1.8}], "heat_capacity_weighted_anharmonic_linewidth_percent_of_frequency": 0.62, "cubic_forces_at_classical_thermal_displacements_percent_of_harmonic": 16, "four_phonon_percent_of_heat_carrying_phonons_scattering": 7, "tunnelling_percent_of_conductivity": 4}, "structure": {"cell": {"a": 5.093}, "sites": [["Mo", "6c", 0.25, 0, 0.5], ["Sn", "2a", 0, 0, 0]], "relaxed_in": "r²SCAN", "starting_structure": "a calculated one from the Materials Project"}, "ground_state": {"method": "r²SCAN", "program": "dft", "energy_above_hull_meV_per_atom": 55, "magnetic_order": "none"}, "notes_on_the_results": {"notes": ["The conductivity would be 8% higher without four-phonon scattering, and 1% lower in the relaxation-time approximation.", "Our own correction for the longest sound waves, which phono3py's mesh samples poorly, gives 6% of the conductivity.", "A separate calculation of its harmonic spectrum, by frozen waves, found no imaginary mode at its own wavevectors."]}, "run_times": {"this_property": ["Drawing of randomly displaced supercells: 1 s on 4 vCPUs (AMD EPYC).", "r²SCAN single point, 66 runs: from 11 s (24 atoms, 48 k-points) to 60 s (40 atoms, 60 k-points) on 16 vCPUs (AMD EPYC), summing to 29 min.", "phono3py and FourPhonon, phonon Boltzmann transport with three-phonon scattering and randomly sampled four-phonon processes, after a fit of force constants to given forces (8 atoms, 1,331 three-phonon q-points): 69 s on 16 vCPUs (AMD EPYC).", "Together these used 8.0 vCPU-hours."]}}